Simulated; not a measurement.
{"material": "amorphous SiO₂/largely crystalline HfO₂ with an oxide layer of 75% Nb and 25% La", "family": "dipole layers between amorphous silica and largely crystalline hafnia", "design": {"dopant": "Nb", "codopant": "La", "share": 25}, "added_cations_1e14_per_cm2": {"La": 1.81, "Nb": 5.44}, "method": "Learned potentials made this structure. NEP89 quenched the two films, and PET-MAD relaxed them, and then, with every mass set to 25 u, melted the middle of the stack at 5000 K, held it at 3200 K for 4.5 ps, cooled it to 1400 K in 9 ps and then to 100 K, and relaxed it. r²SCAN at 500 eV (PAW, Γ point, dipole correction) then relaxed it for up to 12 steps, towards 0.12 eV/Å. Atoms tagged 0 stayed where the potentials put them, and those tagged 2 moved as one body. The undoped stacks' and crystalline oxides' values were calculated beforehand in the DFT code, with the same PAW files. A threshold shift is the vacuum step of a blank, which is the same stack with a layer of HfO₂, less this stack's.", "check_against_measurements": "This method missed its check: for six elements, differences between mean shifts were 0.32 V off, where 0.25 was allowed and predicting no change gives 0.44. That supports a large change's direction, and not its size. The other quantities are unchecked. No measured shift was compared for Nb.", "limits": "There is no silicon channel, gate metal or fixed charge, and the layer was put at the interface by hand. The potentials have no explicit long-range electrostatics. PET-MAD's energies favour large dipoles more than r²SCAN's do, so it probably exaggerates differences between layers. The slab's free faces can set its gap. The melt's height is fixed by an assumed volume for each oxide, which the added thickness mostly repeats.", "note": "This is one small glass. Its step scatters from glass to glass by 0.6 to 1.2 V, depending on the layer, so only the mean of many is a prediction. A state's shares are as the DFT code divides it among the atoms, and another division would give other shares.", "zero_of_the_shifts": "The blank only adds HfO₂ to HfO₂, which should shift nothing, yet its vacuum step lies 0.26 ± 0.05 V from that of the stack with no layer, for an unknown cause. So the zero of these shifts is unsure by about that much, and those from the blank were mostly more negative than the measured ones. This layer's mean shift is negative from the blank and positive from the stack with no layer, so the calculation doesn't show which way it moves a threshold.", "threshold_shift_of_all_cells_V": {"mean": -0.256, "standard_error": 0.071, "cells": 127, "mean_from_the_stack_with_no_layer": 0.009}, "r2SCAN": {"vacuum_step_hafnia_less_silica_eV": -0.905, "slab_gap_eV": 3.333, "highest_filled_state_shares": {"O": 0.94, "Si": 0.0, "Hf": 0.06, "Nb": 0.0, "La": 0.0}, "lowest_empty_state_shares": {"O": 0.32, "Si": 0.0, "Hf": 0.08, "Nb": 0.58, "La": 0.03}, "threshold_shift_V": -0.735, "largest_force_left_eV_per_angstrom": 0.09, "dopants": {"La": {"effective_coordination_number": 5.01, "oxygen_bond_angstrom": 2.412, "share_of_its_oxygens_on_Si": 0.25, "share_of_its_oxygens_on_Hf": 0.5}, "Nb": {"effective_coordination_number": 4.41, "oxygen_bond_angstrom": 1.91, "share_of_its_oxygens_on_Si": 0.19, "share_of_its_oxygens_on_Hf": 0.7}}, "Si_O_Si_bridges": 45, "oxygens_on_one_Si": 6, "O_O_bonds": 0}, "HSE06_on_that_structure": {"vacuum_step_hafnia_less_silica_eV": -0.996, "slab_gap_eV": 4.465}, "structure_from_the_learned_potentials": {"cell_angstrom": [10.5, 10.5, 30.0], "elements": "O O Si O Si O Si O O O O Si O Si O O Si O O O O O O Si O O O O Si O O O Si Si Si O O Si O O Si O Si O O Si Si O O Si O Si Si O Si Si O O O O O O O O O O O Si O O Si Si O O Hf Hf O O O Hf Hf O O O O Hf Hf O Hf O Hf Hf O O O O O O O Hf Hf O O O O O O O O O Hf Hf O O O Hf Hf O O Hf O Hf O O O O Hf O Hf Hf O Hf Hf O O O O O Hf O Hf O O O O O O O O Nb La O O O Nb Nb O O O Nb O O Nb O O O O Nb La O", "tags": "00001100111011010101000000110000100001011011001110101111010001100100101011122122111212212221211121221111211112211212122221222111222112221212122111111111111111111111111111", "positions_angstrom": [[2.664, 7.051, 7.624], [5.564, 3.476, 8.095], [6.219, 0.589, 7.125], [2.446, 10.055, 9.035], [4.305, 4.329, 11.831], [5.797, 0.162, 10.383], [6.163, 3.412, 6.595], [1.375, 8.033, 5.591], [9.913, 10.233, 16.299], [6.778, 6.697, 10.225], [8.245, 9.911, 10.271], [8.824, 4.387, 7.413], [5.062, 5.775, 11.964], [4.402, 3.4, 14.641], [7.292, 1.156, 8.238], [0.446, 5.663, 11.527], [5.41, 6.345, 6.102], [4.148, 7.15, 9.947], [6.736, 7.254, 5.792], [0.282, 10.193, 10.258], [0.376, 8.959, 7.843], [8.032, 5.595, 8.093], [9.531, 3.603, 8.653], [0.558, 3.048, 8.675], [3.46, 4.846, 8.674], [6.916, 9.828, 6.391], [3.514, 4.709, 14.96], [8.157, 2.412, 13.542], [0.179, 8.973, 6.244], [4.008, 6.889, 5.407], [3.392, 2.081, 8.696], [5.607, 4.732, 5.778], [1.164, 4.164, 11.606], [7.649, 8.38, 6.583], [3.836, 6.4, 8.551], [9.908, 4.815, 6.272], [5.872, 1.86, 6.128], [9.574, 9.778, 11.226], [5.21, 6.528, 7.7], [1.265, 7.804, 10.073], [7.977, 1.271, 12.424], [7.77, 8.082, 8.193], [5.397, 7.026, 10.99], [9.377, 6.785, 9.822], [9.162, 8.438, 5.945], [3.307, 0.58, 8.073], [7.947, 6.798, 9.128], [9.405, 0.403, 12.432], [0.646, 3.263, 12.819], [0.934, 4.253, 6.167], [2.724, 4.566, 11.82], [4.21, 3.451, 8.959], [7.27, 0.672, 9.832], [4.788, 3.404, 13.07], [1.11, 9.216, 9.256], [5.62, 10.039, 11.889], [0.987, 2.714, 5.545], [4.712, 3.505, 10.502], [1.383, 4.032, 7.696], [1.86, 5.415, 5.534], [4.829, 0.07, 7.821], [1.056, 3.281, 10.202], [7.734, 1.834, 10.906], [2.594, 0.757, 6.618], [7.766, 3.491, 6.613], [5.778, 3.36, 15.496], [0.278, 0.039, 5.738], [2.464, 6.873, 6.004], [5.588, 8.407, 11.835], [0.528, 1.597, 7.927], [0.037, 7.075, 10.877], [1.073, 1.298, 6.397], [3.545, 3.783, 17.408], [9.413, 3.543, 15.798], [0.668, 5.343, 19.936], [2.469, 8.7, 24.172], [0.998, 8.703, 22.778], [7.544, 5.084, 16.904], [8.969, 8.711, 22.571], [2.47, 1.698, 24.171], [6.063, 8.483, 19.674], [10.084, 0.02, 20.855], [4.127, 8.737, 18.856], [1.323, 10.452, 24.592], [0.281, 6.88, 18.188], [2.47, 5.196, 24.169], [10.386, 3.45, 23.056], [10.32, 3.503, 20.876], [7.723, 5.202, 24.156], [3.768, 6.949, 24.542], [5.132, 6.951, 23.066], [2.983, 2.0, 20.584], [3.766, 10.45, 24.547], [2.327, 4.023, 20.362], [9.156, 7.035, 16.129], [1.526, 9.34, 18.21], [8.969, 1.701, 22.574], [4.298, 1.614, 19.052], [1.001, 5.199, 22.773], [5.13, 10.45, 23.069], [3.978, 5.204, 20.502], [5.013, 10.141, 20.902], [7.439, 9.816, 20.419], [9.211, 1.398, 18.493], [3.715, 8.704, 22.586], [2.399, 0.019, 20.816], [3.683, 0.093, 16.592], [4.665, 3.304, 21.024], [9.103, 5.078, 18.966], [6.245, 8.702, 22.773], [5.134, 3.45, 23.066], [0.425, 0.546, 18.015], [1.069, 4.585, 18.028], [6.247, 1.699, 22.779], [6.481, 10.396, 18.218], [10.388, 6.951, 23.055], [9.164, 8.696, 20.422], [9.02, 6.954, 24.524], [6.577, 10.449, 24.591], [7.722, 8.702, 24.158], [8.973, 5.203, 22.571], [3.072, 8.729, 20.573], [1.322, 3.451, 24.593], [9.018, 10.454, 24.534], [3.719, 1.698, 22.585], [1.758, 1.756, 18.937], [6.074, 1.012, 19.831], [10.322, 7.042, 20.906], [7.724, 1.7, 24.162], [10.384, 10.454, 23.059], [3.767, 3.446, 24.542], [3.118, 8.666, 17.03], [9.219, 1.908, 20.455], [6.247, 5.202, 22.772], [6.578, 3.454, 24.587], [1.325, 6.948, 24.587], [4.917, 7.181, 20.89], [9.018, 3.452, 24.527], [9.866, 5.175, 16.948], [3.719, 5.197, 22.586], [3.108, 1.884, 17.344], [1.001, 1.702, 22.777], [6.579, 6.953, 24.586], [3.606, 2.031, 15.045], [0.93, 5.398, 15.656], [4.333, 0.031, 12.729], [9.29, 9.189, 18.409], [4.047, 8.73, 15.071], [6.861, 0.144, 12.775], [7.965, 0.02, 16.919], [0.205, 1.779, 14.419], [7.331, 9.255, 15.775], [3.443, 6.649, 17.134], [1.262, 1.631, 16.519], [7.274, 5.746, 18.744], [3.582, 10.465, 14.508], [6.451, 7.341, 17.896], [7.495, 5.155, 14.239], [9.873, 8.282, 11.818], [2.525, 5.16, 16.586], [7.359, 2.394, 20.252], [7.649, 1.555, 16.065], [7.635, 3.58, 15.076], [1.44, 8.235, 15.938], [1.863, 0.001, 14.122], [5.743, 5.012, 19.364], [7.656, 7.2, 20.062], [10.415, 8.21, 16.964], [6.761, 7.062, 15.579], [2.405, 6.623, 20.228]]}, "structure_after_r2SCAN": {"cell_angstrom": [10.5, 10.5, 30.0], "elements": "O O Si O Si O Si O O O O Si O Si O O Si O O O O O O Si O O O O Si O O O Si Si Si O O Si O O Si O Si O O Si Si O O Si O Si Si O Si Si O O O O O O O O O O O Si O O Si Si O O Hf Hf O O O Hf Hf O O O O Hf Hf O Hf O Hf Hf O O O O O O O Hf Hf O O O O O O O O O Hf Hf O O O Hf Hf O O Hf O Hf O O O O Hf O Hf Hf O Hf Hf O O O O O Hf O Hf O O O O O O O O Nb La O O O Nb Nb O O O Nb O O Nb O O O O Nb La O", "tags": "00001100111011010101000000110000100001011011001110101111010001100100101011122122111212212221211121221111211112211212122221222111222112221212122111111111111111111111111111", "positions_angstrom": [[2.664, 7.051, 7.624], [5.564, 3.476, 8.095], [6.219, 0.589, 7.125], [2.446, 10.055, 9.035], [4.3, 4.324, 11.809], [5.768, 0.108, 10.324], [6.163, 3.412, 6.595], [1.375, 8.033, 5.591], [9.714, 10.222, 16.131], [6.771, 6.697, 10.216], [8.23, 9.891, 10.246], [8.824, 4.387, 7.413], [5.06, 5.768, 11.955], [4.257, 3.376, 14.578], [7.292, 1.156, 8.238], [0.448, 5.676, 11.507], [5.41, 6.345, 6.102], [4.142, 7.153, 9.942], [6.736, 7.254, 5.792], [0.263, 10.207, 10.258], [0.376, 8.959, 7.843], [8.032, 5.595, 8.093], [9.531, 3.603, 8.653], [0.558, 3.048, 8.675], [3.46, 4.846, 8.674], [6.916, 9.828, 6.391], [3.317, 4.667, 14.804], [8.043, 2.411, 13.481], [0.179, 8.973, 6.244], [4.008, 6.889, 5.407], [3.392, 2.081, 8.696], [5.607, 4.732, 5.778], [1.165, 4.184, 11.582], [7.649, 8.38, 6.583], [3.836, 6.4, 8.551], [9.908, 4.815, 6.272], [5.872, 1.86, 6.128], [9.548, 9.777, 11.213], [5.21, 6.528, 7.7], [1.256, 7.823, 10.074], [7.882, 1.263, 12.386], [7.77, 8.082, 8.193], [5.39, 7.018, 10.982], [9.376, 6.801, 9.818], [9.162, 8.438, 5.945], [3.307, 0.58, 8.073], [7.948, 6.798, 9.128], [9.316, 0.399, 12.407], [0.628, 3.287, 12.778], [0.934, 4.253, 6.167], [2.726, 4.581, 11.764], [4.21, 3.451, 8.959], [7.244, 0.639, 9.811], [4.76, 3.382, 13.036], [1.099, 9.231, 9.262], [5.546, 10.023, 11.837], [0.987, 2.714, 5.545], [4.728, 3.502, 10.489], [1.383, 4.032, 7.696], [1.86, 5.415, 5.534], [4.829, 0.07, 7.821], [1.065, 3.285, 10.188], [7.669, 1.818, 10.867], [2.594, 0.757, 6.618], [7.766, 3.491, 6.613], [5.586, 3.375, 15.504], [0.278, 0.039, 5.738], [2.464, 6.873, 6.004], [5.575, 8.389, 11.838], [0.528, 1.597, 7.927], [0.033, 7.09, 10.878], [1.073, 1.298, 6.397], [3.307, 3.745, 17.241], [9.217, 3.519, 15.69], [0.439, 5.313, 19.762], [2.232, 8.663, 23.978], [0.762, 8.666, 22.585], [7.37, 5.067, 16.733], [8.733, 8.674, 22.378], [2.234, 1.661, 23.978], [5.83, 8.447, 19.495], [9.854, -0.014, 20.66], [3.908, 8.692, 18.668], [1.086, 10.414, 24.399], [0.042, 6.892, 17.971], [2.233, 5.159, 23.976], [10.15, 3.412, 22.863], [10.09, 3.458, 20.684], [7.487, 5.164, 23.962], [3.531, 6.912, 24.348], [4.896, 6.913, 22.872], [2.727, 1.973, 20.414], [3.53, 10.412, 24.353], [2.093, 3.994, 20.193], [8.963, 7.016, 15.898], [1.315, 9.304, 18.0], [8.733, 1.663, 22.38], [4.055, 1.565, 18.896], [0.765, 5.162, 22.58], [4.894, 10.413, 22.875], [3.748, 5.166, 20.305], [4.775, 10.085, 20.708], [7.207, 9.788, 20.233], [8.977, 1.346, 18.31], [3.479, 8.667, 22.392], [2.159, -0.025, 20.626], [3.491, 0.054, 16.427], [4.437, 3.268, 20.825], [8.905, 5.07, 18.795], [6.008, 8.664, 22.579], [4.897, 3.412, 22.872], [0.212, 0.503, 17.874], [0.876, 4.611, 17.859], [6.011, 1.661, 22.586], [6.247, 10.391, 18.048], [10.152, 6.913, 22.861], [8.933, 8.671, 20.225], [8.784, 6.916, 24.33], [6.34, 10.411, 24.397], [7.486, 8.664, 23.964], [8.736, 5.165, 22.377], [2.846, 8.695, 20.388], [1.086, 3.413, 24.399], [8.782, 10.416, 24.341], [3.482, 1.66, 22.392], [1.518, 1.731, 18.777], [5.836, 0.986, 19.665], [10.097, 7.023, 20.713], [7.488, 1.662, 23.968], [10.148, 10.416, 22.865], [3.531, 3.409, 24.348], [2.916, 8.63, 16.846], [8.977, 1.878, 20.266], [6.011, 5.164, 22.578], [6.341, 3.417, 24.393], [1.089, 6.91, 24.394], [4.686, 7.145, 20.704], [8.781, 3.415, 24.334], [9.672, 5.192, 16.77], [3.482, 5.159, 22.392], [2.909, 1.837, 17.198], [0.764, 1.664, 22.583], [6.342, 6.915, 24.392], [3.46, 1.992, 14.905], [0.725, 5.354, 15.468], [4.215, 0.013, 12.592], [9.078, 9.165, 18.221], [3.907, 8.695, 14.913], [6.762, 0.146, 12.737], [7.753, 0.008, 16.779], [0.06, 1.787, 14.318], [7.151, 9.227, 15.625], [3.256, 6.622, 16.955], [1.073, 1.585, 16.376], [7.066, 5.723, 18.572], [3.419, 10.435, 14.356], [6.246, 7.312, 17.719], [7.282, 5.119, 14.095], [9.856, 8.291, 11.816], [2.311, 5.142, 16.418], [7.129, 2.372, 20.063], [7.426, 1.541, 15.936], [7.434, 3.581, 15.0], [1.251, 8.195, 15.729], [1.705, -0.036, 13.965], [5.528, 4.991, 19.17], [7.424, 7.171, 19.888], [10.206, 8.213, 16.722], [6.535, 7.058, 15.379], [2.181, 6.588, 20.035]]}, "run_times": ["melt and quench of 2 cells with the learned potential PET-MAD, 64 runs (170 atoms): 2,543 to 5,488 s each on 4 vCPUs (AMD EPYC, Intel Xeon).", "r²SCAN relaxation, 128 runs (170 atoms): 110 to 845 s each on 16 vCPUs (AMD EPYC, Intel Xeon).", "HSE06 single point, 4 runs (170 atoms): 463 to 545 s each on 16 vCPUs (AMD EPYC)."]}